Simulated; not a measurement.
{"formula": "CdS", "space_group": "Fm-3m", "property": "point defect", "of": {"defect": "Li on Cd's site"}, "method": {"name": "DD-RSH-CAM supercell at one k-point, with the atoms held where r²SCAN left them after a search in PBEsol, and corrected for its size", "program": "VASP 6.6.1, with our DFT code for the band gap and the permittivities, our DFT code for the step to the valence-band top, and pydefect 0.10.1 for the correction", "known_error": "Four deep acceptors' levels were 0.4 to 1.2 eV deeper than measured. Any check of this hybrid's levels against measurement, here or in the notes, used r²SCAN's step from the supercell's highest filled level to the valence-band top. None was repeated with the hybrid's own step, which is used here. That step is calculated in our DFT code, and is taken to be the same in VASP."}, "notes": ["Charges from +1 to −1 were calculated, in a supercell of 54 atoms whose images lie 11.6 Å apart. There, at one mean-value k-point, away from Γ, VASP relaxed nine defect structures with PBEsol, and then, with r²SCAN, the best at each charge that the defect held. A relaxation stops, often at its first step in the second functional, once it is predicted to gain under 4 meV more in the first or 8 meV in the second, and that gain is counted. One that runs out of steps may have up to 50 meV left. The size correction (after Kumagai and Oba) uses a static permittivity of 29.", "This Li has no valence electron left to give once the defect's charge is −1, so at +1 the further holes are on the host's atoms. Only the nearest neighbours are listed, so longer bonds may be left out.", "The remaining notes are on the crystal's structure and ground state.", "A real form can lie above another if it is made at high pressure or temperature. DFT can also misrank two forms, as r²SCAN puts rutile above anatase, and hcp Co above bcc."], "caution": "The crystal's structure or ground state is in some doubt; see the notes after the results.", "values": {"host_band_gap_eV": 1.57, "stable_charges": [1, -1], "transition_levels": [{"charges": "+1/-1", "above_valence_band_eV": 0.47, "below_conduction_band_eV": 1.1}]}, "structure": {"cell": {"a": 5.453}, "sites": [["Cd", "4a", 0, 0, 0], ["S", "4b", 0.5, 0.5, 0.5]], "relaxed_in": "r²SCAN", "starting_structure": "a calculated one from the Materials Project"}, "ground_state": {"method": "r²SCAN", "program": "our DFT code", "energy_above_hull_meV_per_atom": 80, "magnetic_order": "none"}, "notes_on_the_results": {"notes": ["VASP then ran DD-RSH-CAM on two of the defect's structures and on the perfect cell, with the atoms held. Those are the states that were stable in r²SCAN or might become so, and the hybrid hasn't tested any other charge. The valence-band top is the perfect cell's highest level, moved by DD-RSH-CAM's own step from its k-point to the true top, and the gap of 1.6 eV is DD-RSH-CAM's by our DFT code. The step from the perfect cell's highest filled level to the valence-band top is 0.09 eV, by two DD-RSH-CAM runs in our DFT code on r²SCAN's structures: the perfect supercell at its one k-point, and the crystal's own cell on a k-mesh. Having only one k-point shifts that level, usually downwards through the exact exchange, and counting the step from it cancels that error. DD-RSH-CAM's share of exact exchange falls from 100% at short range to 13% at long range, which is the inverse of the crystal's electronic permittivity, and is half way between at 0.4 Å.", "As the Fermi level rises through the gap, the defect's charge goes from +1 to −1. (+1/−1) lies 0.47 eV above the valence-band top and 1.10 eV below the conduction-band bottom. It takes more than one electron at once (negative U), and there the charge 0 lies 0.47 eV higher by a hydrogen-like estimate.", "Counting from the valence-band top, the study from r²SCAN's energies, in HSE06's gap of 1.2 eV, has (+1/−1) at 0.25 eV. That puts (+1/−1) 0.98 eV below HSE06's conduction-band bottom.", "At a charge of −1, it has 6 S at 2.72 to 2.77 Å, where Cd had 6 S at 2.73 Å. At a charge of +1, it has 6 S at 2.44 to 2.95 Å, where Cd had 6 S at 2.73 Å, and lies 0.5 Å off the site, and 2 S atoms have moved 0.9 Å towards the defect's site, and two S have formed a bond of 2.14 Å.", "The remaining notes are on the crystal's structure and ground state.", "The crystal lies 80 meV per atom above another structure of this formula, a measured one (COD 1011054) in space group P6_3mc.", "At its size, the gap in r²SCAN is typically 20 to 40% too narrow, by our tests, and can be under half the real one."]}, "run_times": {"this_property": ["Our DFT code, r²SCAN DFPT permittivity and Born charges with their ground state (2 atoms, 7×7×7 k-mesh, further k-points of its own for the field's response): 9 s on 4 vCPUs (AMD EPYC).", "Our DFT code, RPA@r²SCAN dielectric matrix at one q-point with its ground state (2 atoms, 2×2×2 k-mesh, 364 empty bands, 150 eV screening cutoff): 2 s on 4 vCPUs (AMD EPYC).", "Our DFT code, DD-RSH-CAM single point (2 atoms, 7×7×7 k-mesh): 8 s on 16 vCPUs (AMD EPYC).", "Our DFT code, DD-RSH-CAM's screened stand-in single point with band energies (2 atoms, 7×7×7 k-mesh, bands at 3 k-points): 16 s on 16 vCPUs (AMD EPYC).", "Our DFT code, r²SCAN single point (2 atoms, 6×6×6 k-mesh): 4 s on 4 vCPUs (Intel Xeon Platinum 8259CL).", "Our DFT code, HSE06 single point with band energies (2 atoms, 7×7×7 k-mesh, bands at 3 k-points): 32 s on 16 vCPUs (AMD EPYC).", "Our DFT code, r²SCAN single point with band energies (2 atoms, 432 k-points, bands at 4 k-points): 4 s on 4 vCPUs (AMD EPYC).", "Our DFT code, r²SCAN DFPT Γ-point phonons, permittivity and Born charges with their ground state (2 atoms, 7×7×7 k-mesh, further k-points of its own for the field's response): 11 s on 4 vCPUs (AMD EPYC).", "pydefect, finite-size charge corrections, 14 runs: 2 to 3 s each on 4 vCPUs (AMD EPYC), summing to 33 s.", "Our DFT code, DD-RSH-CAM single point of the perfect supercell for the step to the valence-band top (54 atoms, 1 k-point): 22 s on 16 vCPUs (Intel Xeon).", "Our DFT code, DD-RSH-CAM single point with band edges for the step to the valence-band top (2 atoms, 576 k-points): 21 s on 16 vCPUs (Intel Xeon).", "Its runs, timed or not, include those on the perfect crystal, and the semilocal search for the defect's structures."]}}